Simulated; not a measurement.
{"material": "amorphous Co₆₆B₂₂Ti₁₂", "nominal_atomic_percent": {"B": 22.0, "Co": 66.0, "Ti": 12.0}, "how_its_cells_were_made": "The learned potential PET-OMat-S 1.0 cooled 4 melts of about 100 atoms (starting temperature 2700 to 2900 K) at 75 to 81 K/ps, with its pressure corrected to DFT's, to 45% of their starting temperature, and then to 300 K in a few ps. VASP, in r²SCAN at one k-point, with collinear spin from a ferromagnetic start, then relaxed each glass's atoms and volume at 0 K. So fast a quench leaves more disorder than a real glass has, and the composition may really crystallise or unmix.", "cell": "Number 3 of 4. One cell's values scatter about the glass's.", "atoms_in_the_cell": {"B": 22, "Co": 66, "Ti": 12}, "structure": {"method": "A learned potential's quench, relaxed in r²SCAN by VASP.", "cubic_cell_side_angstrom": 10.073, "positions_angstrom": {"B": [[5.34, 6.74, 8.0], [3.64, 9.15, 6.4], [9.74, 9.3, 6.7], [5.89, 0.85, 4.82], [5.07, 8.73, 0.6], [9.03, 1.36, 4.83], [6.51, 1.35, 1.84], [7.01, 5.12, 0.54], [2.9, 2.04, 3.63], [2.83, 1.01, 0.69], [9.77, 4.63, 4.3], [4.83, 6.94, 4.7], [2.53, 7.94, 8.97], [0.96, 2.08, 7.24], [7.1, 8.64, 0.69], [6.1, 6.16, 9.51], [7.59, 7.16, 5.76], [4.39, 0.14, 1.43], [0.17, 2.59, 0.68], [2.26, 10.07, 9.12], [7.71, 2.76, 7.91], [2.25, 7.18, 0.59]], "Co": [[8.44, 3.15, 3.94], [8.19, 6.78, 10.03], [2.43, 5.37, 1.5], [9.39, 7.42, 6.73], [6.15, 0.36, 0.17], [0.13, 4.03, 2.23], [0.02, 3.12, 5.7], [4.03, 9.01, 8.31], [1.61, 8.41, 7.13], [9.7, 5.83, 8.44], [0.73, 2.02, 3.55], [6.69, 7.49, 3.99], [6.65, 2.8, 10.02], [5.93, 5.73, 6.11], [3.11, 7.68, 5.24], [1.99, 5.98, 8.99], [4.02, 3.68, 3.12], [1.71, 4.11, 7.57], [5.42, 5.59, 3.36], [8.94, 1.32, 7.07], [2.99, 5.99, 3.71], [9.06, 6.62, 4.51], [2.98, 0.28, 4.85], [0.48, 0.21, 8.22], [6.19, 8.29, 9.01], [8.79, 8.93, 4.83], [4.64, 4.89, 8.33], [1.3, 8.14, 2.09], [6.47, 3.35, 2.28], [8.71, 4.13, 0.33], [6.11, 9.3, 2.35], [6.76, 1.04, 8.15], [9.83, 0.08, 3.16], [7.41, 6.86, 7.71], [1.76, 4.04, 3.9], [3.0, 9.05, 0.53], [7.21, 4.67, 8.56], [6.2, 3.81, 4.58], [2.12, 2.7, 1.61], [8.86, 1.66, 9.52], [8.19, 0.12, 1.32], [0.65, 8.15, 9.61], [4.18, 6.98, 9.86], [2.24, 2.5, 5.59], [3.41, 6.7, 7.35], [8.63, 2.23, 1.85], [4.98, 0.6, 6.64], [0.17, 6.23, 0.88], [9.59, 3.49, 8.13], [2.57, 0.69, 7.2], [0.67, 6.13, 3.16], [4.56, 2.21, 1.11], [3.6, 2.85, 7.44], [5.82, 3.25, 7.15], [4.83, 1.21, 3.2], [3.19, 3.73, 9.65], [0.95, 4.23, 10.0], [5.4, 7.99, 6.45], [7.47, 0.8, 3.64], [4.53, 2.36, 5.21], [7.19, 2.02, 5.76], [0.63, 0.58, 5.65], [2.44, 0.24, 2.6], [6.22, 6.97, 1.36], [1.57, 2.04, 9.23], [5.0, 9.16, 4.46]], "Ti": [[8.21, 4.73, 6.13], [8.75, 8.09, 2.26], [4.03, 7.8, 2.5], [4.34, 1.31, 9.03], [0.58, 0.27, 0.84], [7.22, 9.51, 6.31], [1.07, 8.44, 4.5], [1.07, 5.82, 5.95], [8.52, 9.23, 8.97], [4.82, 4.79, 1.0], [3.83, 4.76, 5.64], [7.96, 5.36, 2.72]]}}, "density": {"method": "The volume that VASP's r²SCAN gave after the learned potential's quench.", "known_error": "Against 31 measured amorphous metals it was 3% high on average, and its root-mean-square error in a change was 9%.", "g_per_cm3": 7.64}}